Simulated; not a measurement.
{"formula": "KPO2F2", "space_group": "Pnma", "property": "spin–orbit splittings at the band edges", "method": {"name": "r²SCAN with spin–orbit coupling", "program": "dft", "known_error": "In our tests on 11 semiconductors with no atom heavier than tellurium, r²SCAN's split-off energies were typically 5% under the measured ones (in Carrier and Wei, arXiv:cond-mat/0403409), while its gaps are usually too narrow, and its spin splittings have had only one test against measurement (Sakano et al., arXiv:1205.3005)."}, "notes": ["The bands, and so the gap, were made self-consistent with spin–orbit coupling, with no atom moved.", "The crystal has an inversion, which with time reversal keeps every level twofold, so no band's spins are split.", "Coordinates of k are in the reciprocal axes of the conventional cell.", "The remaining notes are on the crystal's structure and ground state.", "The gap in r²SCAN is typically 20 to 30% too narrow, by our tests."], "values": {"r²SCAN_gap_without_the_coupling_eV": 6.23, "r²SCAN_gap_with_the_coupling_eV": 6.23, "valence_top_at": "near k = (0, 0, 0.33)", "conduction_bottom_at": "Γ", "valence_spin_splitting_meV": 0, "valence_spin_splitting_coefficient_α_eV_Å": 0, "conduction_spin_splitting_meV": 0, "conduction_spin_splitting_coefficient_α_eV_Å": 0}, "structure": {"cell": {"a": 7.803, "b": 6.218, "c": 7.624}, "sites": [["K", "4c", 0.145, 0.25, 0.1396], ["P", "4c", 0.1012, 0.25, 0.6902], ["O", "8d", 0.1039, 0.0419, 0.7834], ["F", "4c", 0.2492, 0.25, 0.5501], ["F", "4c", 0.4479, 0.25, 0.9442]], "relaxed_in": "r²SCAN", "starting_structure": "a measured one from the Crystallography Open Database"}, "ground_state": {"method": "r²SCAN", "program": "dft", "energy_above_hull_meV_per_atom": 4, "magnetic_order": "none"}, "notes_on_the_results": {"notes": ["Without the coupling, neither edge is a threefold level that lies clear of the other bands, so no split-off energy is given."]}, "run_times": {"this_property": ["r²SCAN+SOC single point with band energies (24 atoms, 36 k-points, with a search for the band edges over many further k-points): 20 s on 16 vCPUs (AMD EPYC)."]}}